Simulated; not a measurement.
{"formula": "RuRh2In4", "space_group": "I4/mmm", "property": "electric field gradients and quadrupole couplings", "method": {"name": "r²SCAN", "program": "dft", "known_error": "In our tests on 74 crystals, 83 quadrupole couplings of various elements lay typically 10% from the measured ones, and within 25% four times in five, though small ones can be far off."}, "notes": ["The gradients are for atoms at rest. Vzz is the tensor's principal value of largest size. A coupling is the size of eQVzz/h, for the isotope's tabulated quadrupole moment Q (Stone, IAEA, INDC(NDS)-0833, 2021).", "Spin–orbit coupling is left out, which can move the gradients at and beside In. In our tests it moved some heavy elements' by next to nothing, and Bi's in Bi₂Se₃ by over half."], "caution": "Some of these results are doubtful; see the notes after them.", "structure": {"cell": {"a": 6.289, "c": 6.514}, "sites": [["Ru", "2a", 0, 0, 0], ["Rh", "4c", 0, 0.5, 0], ["In", "8f", 0.25, 0.25, 0.25]], "relaxed_in": "r²SCAN", "starting_structure": "a calculated one from the Alexandria database"}, "values": {"sites": {"Ru": {"Vzz_1e21_V_per_m2": -3.19, "asymmetry": 0.0, "isotope": "101Ru", "quadrupole_coupling_size_MHz": 35.4, "highest_NQR_line_MHz": 10.6}, "Rh": {"Vzz_1e21_V_per_m2": -3.32, "asymmetry": 0.54}, "In": {"Vzz_1e21_V_per_m2": 16.1, "asymmetry": 0.44, "Vzz_axis": "at 67° to its shortest bond (to Rh)", "isotope": "115In", "quadrupole_coupling_size_MHz": 300, "highest_NQR_line_MHz": 49.2}}}, "ground_state": {"method": "r²SCAN", "program": "dft", "energy_above_hull_meV_per_atom": 28, "magnetic_order": "none"}, "notes_on_the_results": {"notes": ["By Löwdin's projections, In's p orbital along the axis of Vzz holds 0.57 electrons, and the two across it 0.72 each on average. These counts move charge from anions to cations, so they compare only between sites with like neighbours, and to about 0.03 electron. In our tests an imbalance of under 0.2 electron followed the gradient poorly.", "At Ru and Rh, a coarser mesh of k-points may change the gradient by up to a quarter, or by 0.04 × 10²¹ V/m² where it is small."]}, "run_times": {"this_property": ["r²SCAN single point with electric field gradients (7 atoms, 2,916 k-points): 9 s on 16 vCPUs (AMD EPYC).", "r²SCAN single point with electric field gradients (7 atoms, 1,372 k-points): 15 s on 4 vCPUs (AMD EPYC).", "r²SCAN single point (7 atoms, 9×9×9 k-mesh): 14 s on 4 vCPUs (AMD EPYC).", "Together these used 4.3 vCPU-minutes."]}}